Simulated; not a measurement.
{"formula": "Li3LaBi2", "space_group": "P-3m1", "property": "electronic permittivity and Born charges", "method": {"name": "HSE06 perturbation theory, with the ions held, on the structure from r²SCAN", "program": "dft", "known_error": "In our tests of HSE06 on 19 crystals without moments, the electronic permittivity was typically 2% from the measured one, and at worst 35% too low."}, "notes": ["The indices and the reflectance, at normal incidence, hold well below the gap and above the vibrations, and the polarisability is by Clausius and Mossotti's relation. A single permittivity is a mean over directions, and the single index and the reflectance follow from the mean electronic permittivity. The principal indices are listed lowest first, and the birefringence is their spread.", "Tensors have x along a and y in the plane of a and b, and a Born tensor is that of the atom at its site's listed position, with a row for each direction of the field. An element's sites are numbered in the structure's order.", "The structure's stability wasn't tested in HSE06.", "The remaining notes are on the crystal's structure and ground state.", "Without spin–orbit coupling, the gap in r²SCAN of a compound of Pb, Bi or Po can be far wider than the real one, as it is in PbTe and Bi₂Te₃.", "With spin–orbit coupling a gap in r²SCAN is usually too narrow, so it needn't be nearer the real one than the gap without."], "caution": "Some of these results are doubtful; see the notes after them.", "values": {"electronic_permittivity": 14.6, "refractive_index": 3.82, "principal_refractive_indices": [3.811, 3.811, 3.838], "birefringence": 0.027, "reflectance_below_the_gap": 0.342, "electronic_polarisability_Å3_per_formula_unit": 28.9, "electronic_permittivity_tensor": [[14.5, 0, 0], [0, 14.5, 0], [0, 0, 14.7]], "born_charges_e": [{"site": "Li1", "mean": 1.66, "tensor": [[1.56, 0, 0], [0, 1.56, 0], [0, 0, 1.86]]}, {"site": "Li2", "mean": 0.82, "tensor": [[0.68, 0, 0], [0, 0.68, 0], [0, 0, 1.1]]}, {"site": "La", "mean": 4.02, "tensor": [[4.46, 0, 0], [0, 4.46, 0], [0, 0, 3.15]]}, {"site": "Bi", "mean": -3.66, "tensor": [[-3.69, 0, 0], [0, -3.69, 0], [0, 0, -3.6]]}]}, "structure": {"cell": {"a": 4.733, "c": 7.604}, "sites": [["Li", "1a", 0, 0, 0], ["Li", "2d", "1/3", "2/3", 0.1416], ["La", "1b", 0, 0, 0.5], ["Bi", "2d", "1/3", "2/3", 0.7563]], "relaxed_in": "r²SCAN", "starting_structure": "a measured one from the Crystallography Open Database"}, "ground_state": {"method": "r²SCAN", "program": "dft", "energy_above_hull_meV_per_atom": 0, "magnetic_order": "none"}, "notes_on_the_results": {"notes": ["Where the gap without exact exchange is narrow or closed, as it is here, HSE06's electronic permittivity can be far off.", "Spin–orbit coupling closes the gap in r²SCAN, so these values, which leave it out, may be far off."]}, "run_times": {"this_property": ["HSE06 single point (6 atoms, 75 k-points): 15 s on 16 vCPUs (Intel Xeon).", "HSE06 DFPT permittivity and Born charges with their ground state (6 atoms, 75 k-points, 1,568-point k-mesh for the field's response in a reduced basis, 3,240-point k-mesh for the sum of the electric susceptibility, 18-point k-mesh for the exact exchange in that response): 7.2 min on 32 vCPUs (Intel Xeon).", "Together these used 3.9 vCPU-hours."]}}